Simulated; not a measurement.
{"subject": "A step of wet etching: the Si–N bond of Si(CH₃)₃–NHSiH₃, attacked in water by H₂PO₄⁻, with 3 further water molecules", "context": "The cluster is a free molecule that stands for one site of SiCN, with no lattice to hold it. The etchant is met in hot phosphoric acid. Clusters and etchants are crossed systematically, so this needn't be a workable etch, and one step's rate isn't a film's etch rate.", "cluster_smiles": "C[Si:1](C)(C)[NH:2][SiH3]", "etchant_smiles": "[O-:3]P(O)(O)=O", "numbered_atoms": "1 is the centre, 2 leaves it, and 3 or an atom like it attacks. Protons on N, O, S and halogens are free to move, so the names are of the starting forms.", "total_charge": -1, "method": {"search": "A learned potential (OrbMol-v2), with a correction for the solvent that we fitted to DFT, searched at random for the complexes, intermediates and saddles, with protons passing directly or by way of the other molecules. It kept only paths on which the named etchant breaks the named bond, though a water may bind the centre too, and which leave the cluster's other bonds whole. So an attack by another of the molecules, on another bond or on a capping group may be faster. Most of that search ran on a quicker network that we taught to copy the potential, which then refined the lowest. All structures are closed shells, so no path by way of radicals, or of the solid's own electrons and holes, was searched.", "structures_and_vibrations": "B3LYP-D4 in PySCF, in a C-PCM continuum of water with SMD's radii (but at least 2 Å for metals), then converged the lowest candidates, followed each saddle downhill to both its ends by relaxations in short steps, and gave the vibrations, by differences of its forces. Its basis is def2-SVP on H to F, and def2-TZVP on heavier atoms without the main groups' f functions, with diffuse functions on N, chalcogens and halogens. Every structure, vibration and energy here is from DFT or beyond. ", "energies": "Final energies are single points by PySCF, in the def2-TZVPD basis with density fitting, in SMD's continuum of water at 25 °C, with SMD18's radii for Br and I and at least 2 Å for each metal. Elements past Kr have def2's scalar-relativistic core potentials, and there is no other relativity, no spin–orbit coupling and no counterpoise correction. The second continuum is C-PCM, with 1.2 times the van der Waals radii (1.32 Å for H, and at least 2.4 Å for metals) and no surface tensions. The values in a vacuum are on the same structures. There most ions with two or more negative charges don't bind their last electrons, which only the basis holds in. CCSD(T) is a composite estimate of its basis limit in a vacuum, with ωB97M-V's solvation energy added: Hartree–Fock in quadruple zeta, MP2's correlation extrapolated from triple and quadruple zeta (both by PySCF), and Psi4's DLPNO-CCSD(T) less its local MP2 in triple zeta, with its normal cut-offs, but for a tight one on pairs and looser ones on triples. The bases are jun-cc-pV(n+d)Z for H, B to F and Al to Cl, cc-pwCVnZ for the d block, and aug-cc-pwCVnZ less its highest diffuse shell for the heavier p block, with core potentials from Cu on. The d block's outer cores and the heavier p block's d shells are correlated, and other cores are frozen. On 14 small reactions of ours, the local approximation was 0.014 eV (0.6% of their mean size) from canonical CCSD(T) on average, and at most 0.04 eV (3%), and bound every complex a little too weakly.", "charges_and_bond_orders": "Charges, Wiberg's bond orders (both in intrinsic atomic orbitals) and frontier levels are ωB97M-V's in SMD. Atoms are numbered by their lines in that point's own structure, and angles are in degrees.", "free_energies": "A free energy adds to each method's energy the zero-point and thermal terms of a rigid rotor and harmonic oscillator, with Grimme's free-rotor entropy for soft modes, at 1 mol/L. Each state is the lowest arrangement that was found for it, with no symmetry number or entropy of conformers, so values are for one bond. Changes of conformer and of hydrogen bonds, the moves of protons away from an intermediate's centre or within the reactants' and products' complexes, and a metal's uptake of water are all taken to be fast.", "barriers_and_rates": "The barrier is the largest rise in free energy along the path, from the separate reactants, their complex, or any intermediate that is reached before that rise's top. B3LYP-D4, with estimated thermal terms, judges which minima off the path are so reached. But where such a minimum seemed deep enough to raise the barrier, and its way in lay within about 30 kJ/mol of that top, ωB97M-V at 25 °C settles it for all methods. Every method's barrier is along the path that is lowest by ωB97M-V, which needn't be its own lowest. Rates are Eyring's, with no tunnelling or recrossing. The continuum is that of pure water at 25 °C at every temperature, which is a rough stand-in for a hot or concentrated bath, and its own entropy is counted in the energy. Bringing molecules together costs a gas's entropy here, so a barrier from the separate reactants probably grows too fast with temperature, by roughly 15 kJ/mol in 100 K, and these rates give no reliable activation energy."}, "known_errors": "These calculations missed their check against measurements, in every method. On 31 measured rates of molecules in water, ωB97M-V's barriers are 13 kJ/mol (17%) off on average, which is over a hundredfold in rate. It orders 49 of 53 clearly different pairs of molecules' rates rightly, but its differences are about as far off as the measured ones are large. Against 19 etch rates of Si, Ge and their compounds, each taken as one site's barrier, it's 27 kJ/mol (30%) off, and orders only 16 of 21 clear pairs rightly, so it doesn't predict selectivities. Its 22 activation energies are 30 kJ/mol (51%) too low on average. No molecule tested an oxidation, fluoride's attack on Si, or any bond of Si or Ge but Si–O, and nothing tested HfO₂, ZrO₂, a low-k film or any III–V compound but AlN. For Si–N bonds, ωB97M-V's barriers are 38 kJ/mol (40%) too low on average against six etch rates of silicon nitride, and they wrongly make it faster than silica in dilute HF. In our own tests, three new searches in place of the one, with an earlier and less thorough way of following them up, moved 102 barriers by 4 kJ/mol (6%) on average, 13 of them by over 10, and by at most 26. Converging and vibrating the structures again in a triple-zeta basis on every atom moved 21 smaller cases' barriers by 1.2 kJ/mol (1.4%) on average, and by at most 4. The forces leave out the grid's response. Adding it, on a finer grid, moved 34 structures' free energies by 0.3 kJ/mol on average (0.4% of a typical barrier), and by at most 3.", "separate_reactants": {"about": "The zero of every level is the cluster alone at 1 mol/L, and the etchant together with its waters at 1 mol/L, each in the continuum.", "cluster": {"centre": "Si2", "centre's_charge": 1.53, "centre's_neighbours": [{"atoms": "Si2–N5", "group": "NH(Si), which leaves", "length_ang": 1.749, "bond_order": 0.78, "charge": -1.18, "hydrogen_bonds_accepted": 0}, {"atoms": "Si2–C1", "group": "CH₃", "length_ang": 1.871, "bond_order": 0.82, "charge": -0.91, "angle_from_the_leaving_atom": 110}, {"atoms": "Si2–C3", "group": "CH₃", "length_ang": 1.872, "bond_order": 0.82, "charge": -0.91, "angle_from_the_leaving_atom": 110}, {"atoms": "Si2–C4", "group": "CH₃", "length_ang": 1.87, "bond_order": 0.84, "charge": -0.91, "angle_from_the_leaving_atom": 107}], "highest_filled_eV": -9.234, "lowest_empty_eV": 1.017}, "etchant_with_its_waters": {"molecules": "H₂PO₄⁻ + 3 H₂O", "highest_filled_eV": -10.132}}, "mechanism": "direct: no adduct of the new group was found to lie on the path", "lowest_path_found": [{"point": "the reactants' complex", "molecules": "Si₂C₃H₁₃N + H₂PO₄⁻ + 3 H₂O", "free_energy_at_25_C_kJ_per_mol": {"ωB97M-V": 18.7, "PBE0-D3(BJ)": 13.1, "r²SCAN-D4": 14.6, "LC-ωPBE-D3(BJ)": 15.0, "ωB97M-V in C-PCM": 22.2}, "energy_without_thermal_terms_by_ωB97M-V_kJ_per_mol": -35.4, "centre": "Si2", "centre's_charge": 1.51, "centre's_neighbours": [{"atoms": "Si2–N5", "group": "NH(Si), which leaves", "length_ang": 1.77, "bond_order": 0.74, "charge": -1.15, "hydrogen_bonds_accepted": 1}, {"atoms": "Si2–C1", "group": "CH₃", "length_ang": 1.865, "bond_order": 0.86, "charge": -0.89, "angle_from_the_leaving_atom": 107}, {"atoms": "Si2–C3", "group": "CH₃", "length_ang": 1.868, "bond_order": 0.84, "charge": -0.9, "angle_from_the_leaving_atom": 108}, {"atoms": "Si2–C4", "group": "CH₃", "length_ang": 1.871, "bond_order": 0.83, "charge": -0.9, "angle_from_the_leaving_atom": 110}]}, {"point": "saddle 1", "what": "Between the two ends of its descents, Si2–O10 forms and Si2–N5 breaks.", "unstable_mode_per_cm": "52i", "that_mode_mostly_changes": ["Si2–O10"], "free_energy_at_25_C_kJ_per_mol": {"ωB97M-V": 84.7, "PBE0-D3(BJ)": 88.2, "r²SCAN-D4": 85.0, "LC-ωPBE-D3(BJ)": 83.5, "ωB97M-V in C-PCM": 115.2}, "energy_without_thermal_terms_by_ωB97M-V_kJ_per_mol": 20.7, "centre": "Si2", "centre's_charge": 1.49, "centre's_neighbours": [{"atoms": "Si2–N5", "group": "NH₂(Si), which leaves", "length_ang": 1.936, "bond_order": 0.53, "charge": -0.92, "hydrogen_bonds_accepted": 0}, {"atoms": "Si2–C1", "group": "CH₃", "length_ang": 1.859, "bond_order": 0.88, "charge": -0.89, "angle_from_the_leaving_atom": 99}, {"atoms": "Si2–C3", "group": "CH₃", "length_ang": 1.858, "bond_order": 0.88, "charge": -0.88, "angle_from_the_leaving_atom": 99}, {"atoms": "Si2–C4", "group": "CH₃", "length_ang": 1.857, "bond_order": 0.89, "charge": -0.89, "angle_from_the_leaving_atom": 98}, {"atoms": "Si2–O10", "group": "O(P)", "length_ang": 2.839, "bond_order": 0.08, "charge": -1.08, "hydrogen_bonds_accepted": 1, "angle_from_the_leaving_atom": 179}]}, {"point": "the products' complex", "molecules": "SiC₃H₁₀PO₄⁻ + SiH₅N + 3 H₂O", "free_energy_at_25_C_kJ_per_mol": {"ωB97M-V": -27.8, "PBE0-D3(BJ)": -29.1, "r²SCAN-D4": -30.6, "LC-ωPBE-D3(BJ)": -30.0, "ωB97M-V in C-PCM": -25.1}, "energy_without_thermal_terms_by_ωB97M-V_kJ_per_mol": -79.7, "centre": "Si2", "centre's_charge": 1.58, "centre's_neighbours": [{"atoms": "Si2–N5", "group": "NH₂(Si), which leaves", "length_ang": 4.833, "bond_order": 0, "charge": -0.99, "hydrogen_bonds_accepted": 1}, {"atoms": "Si2–C1", "group": "CH₃", "length_ang": 1.862, "bond_order": 0.83, "charge": -0.91}, {"atoms": "Si2–C3", "group": "CH₃", "length_ang": 1.862, "bond_order": 0.84, "charge": -0.91}, {"atoms": "Si2–C4", "group": "CH₃", "length_ang": 1.86, "bond_order": 0.85, "charge": -0.9}, {"atoms": "Si2–O9", "group": "O(P)", "length_ang": 1.69, "bond_order": 0.67, "charge": -0.98, "hydrogen_bonds_accepted": 0}]}], "barrier": {"at_25_C_kJ_per_mol": {"ωB97M-V": 84.7, "PBE0-D3(BJ)": 88.2, "r²SCAN-D4": 85.0, "LC-ωPBE-D3(BJ)": 83.5, "ωB97M-V in C-PCM": 115.2}, "range_over_the_methods_kJ_per_mol": 31.7, "that_range_as_percent_of_ωB97M-V's_barrier": 37, "by_ωB97M-V_it_runs": "from the separate reactants to saddle 1", "its_parts_by_ωB97M-V_kJ_per_mol": {"energy_in_a_vacuum": 196.8, "the_continuum": -176.1, "zero_point_energy": 11.4, "thermal_enthalpy": 0.4, "minus_T_times_entropy": 52.2}, "the_same_rise_by_the_structures'_B3LYP-D4_kJ_per_mol": 83.9}, "rates": [{"celsius": 25, "barrier_by_ωB97M-V_kJ_per_mol": 84.7, "log10_of_the_rate_per_second_with_1_mol_per_L_of_etchant": {"ωB97M-V": -2.1, "PBE0-D3(BJ)": -2.7, "r²SCAN-D4": -2.1, "LC-ωPBE-D3(BJ)": -1.8, "ωB97M-V in C-PCM": -7.4}, "log10_of_the_dilute_rate_constant_from_the_separate_reactants_by_ωB97M-V_L_per_mol_s": -2.1}, {"celsius": 80, "barrier_by_ωB97M-V_kJ_per_mol": 95.2, "log10_of_the_rate_per_second_with_1_mol_per_L_of_etchant": {"ωB97M-V": -1.2, "PBE0-D3(BJ)": -1.7, "r²SCAN-D4": -1.3, "LC-ωPBE-D3(BJ)": -1.0, "ωB97M-V in C-PCM": -5.7}}, {"celsius": 160, "barrier_by_ωB97M-V_kJ_per_mol": 110.7, "log10_of_the_rate_per_second_with_1_mol_per_L_of_etchant": {"ωB97M-V": -0.4, "PBE0-D3(BJ)": -0.8, "r²SCAN-D4": -0.4, "LC-ωPBE-D3(BJ)": -0.2, "ωB97M-V in C-PCM": -4.1}}], "net_reaction": {"about": "That bond's reaction with the neutral reagent, between separate molecules in the continuum with no explicit water, each at 1 mol/L but for water, which is pure. Against eight measured equilibria, ωB97M-V's net reactions are 28 kJ/mol (109%) too favourable for the four in which HF replaces a borate's OH, and 6 (47%) off on average for the rest.", "smiles": "C[Si](C)(C)N[SiH3] + O=P(O)(O)O >> C[Si](C)(C)OP(=O)(O)O + N[SiH3]", "free_energy_at_25_C_kJ_per_mol": {"ωB97M-V": -49.4, "PBE0-D3(BJ)": -46.3, "r²SCAN-D4": -49.7, "LC-ωPBE-D3(BJ)": -48.3, "CCSD(T)": -48.2, "ωB97M-V in C-PCM": -50.7}, "energy_without_thermal_terms_by_ωB97M-V_kJ_per_mol": -53.8}, "other_saddles_or_held_points": {"about": "These are the structures' own B3LYP-D4 energies, with no thermal terms, above the reactants' complex. None is on the paths above.", "list": [{"between": ["the reactants' complex", "an adduct"], "is_a_saddle": true, "energy_kJ_per_mol": 64.8, "changing_bonds_ang": ["Si–N 2.05", "Si–O 2.18"]}]}, "starts_in_the_search": 10102, "series": ["Si–NHSiH₃, with NH₂ or CH₃ on the centre, in which what changes is the number of CH₃ groups on the centre", "Si(CH₃)₃–NHSiH₃ with each etchant"], "structures_ang": {"the separate cluster": ["C 1.220 1.126 -1.463", "Si 0.318 -0.114 -0.391", "C 1.239 -1.742 -0.429", "C -1.441 -0.344 -0.982", "N 0.229 0.483 1.251", "Si -1.137 0.736 2.265", "H 2.236 1.312 -1.075", "H 1.318 0.758 -2.498", "H 0.686 2.090 -1.490", "H 1.328 -2.123 -1.461", "H 2.259 -1.625 -0.025", "H 0.721 -2.505 0.175", "H -1.993 -1.062 -0.353", "H -1.440 -0.737 -2.013", "H -1.998 0.608 -0.987", "H 1.128 0.674 1.697", "H -2.109 1.698 1.678", "H -1.903 -0.513 2.536", "H -0.661 1.278 3.564"], "the reactants' complex": ["C -0.848 -2.184 0.601", "Si -1.663 -0.846 -0.409", "C -0.843 -0.654 -2.077", "C -3.482 -1.213 -0.646", "N -1.456 0.670 0.481", "Si -2.406 2.104 0.237", "O 3.458 1.896 0.605", "P 2.170 1.279 1.082", "O 1.096 1.554 -0.073", "O 2.293 -0.318 1.155", "O 1.644 1.715 2.423", "O 3.066 -1.371 -1.169", "O -0.546 0.430 3.364", "O 4.397 0.942 -1.726", "H 0.217 -1.961 0.769", "H -0.919 -3.154 0.081", "H -1.335 -2.289 1.585", "H -1.267 0.199 -2.631", "H -0.990 -1.561 -2.687", "H 0.240 -0.484 -1.968", "H -3.617 -2.157 -1.199", "H -3.984 -0.415 -1.219", "H -3.997 -1.308 0.325", "H -1.261 0.508 1.482", "H -2.523 2.344 -1.222", "H -1.731 3.261 0.877", "H -3.780 2.009 0.800", "H 0.170 1.207 0.126", "H 2.561 -0.745 0.289", "H 2.312 -1.452 -1.773", "H 3.577 -0.585 -1.494", "H -0.292 -0.497 3.480", "H 0.281 0.880 3.046", "H 5.359 0.854 -1.654", "H 4.103 1.344 -0.862"], "saddle 1": ["C 1.740 1.568 0.701", "Si 1.340 -0.243 0.570", "C 0.446 -0.878 -0.929", "C 1.071 -1.146 2.170", "N 3.104 -0.927 0.163", "Si 3.879 -0.540 -1.444", "O -1.559 3.256 1.314", "P -1.854 1.984 0.542", "O -3.488 1.829 0.640", "O -1.258 0.726 1.183", "O -1.512 2.085 -0.950", "O -4.223 -0.508 -0.647", "O -2.540 0.381 -2.660", "O -2.401 -1.625 1.115", "H 1.646 2.072 -0.273", "H 2.772 1.708 1.064", "H 1.058 2.060 1.407", "H 0.715 -0.300 -1.828", "H 0.710 -1.933 -1.105", "H -0.639 -0.808 -0.797", "H 1.038 -2.234 1.996", "H 1.901 -0.935 2.864", "H 0.131 -0.838 2.645", "H 3.728 -0.614 0.921", "H 3.215 -1.404 -2.435", "H 5.317 -0.844 -1.315", "H 3.635 0.892 -1.693", "H -3.816 1.013 0.184", "H 3.070 -1.951 0.274", "H -3.628 -1.034 -0.061", "H -3.670 -0.291 -1.436", "H -2.137 1.052 -2.023", "H -3.028 0.907 -3.310", "H -2.809 -1.759 1.982", "H -1.955 -0.721 1.168"], "the products' complex": ["C 2.199 -0.040 1.821", "Si 1.668 0.783 0.238", "C 2.945 0.568 -1.101", "C 1.266 2.581 0.493", "N -2.483 -0.611 2.283", "Si -2.124 1.082 2.534", "O -1.583 -1.323 -1.266", "P -0.291 -1.417 -0.487", "O 0.221 0.078 -0.278", "O -0.566 -1.962 0.982", "O 0.800 -2.266 -1.080", "O -4.065 -0.865 -0.303", "O 1.561 -1.633 -3.598", "O -1.081 -0.627 -3.905", "H 1.422 0.054 2.596", "H 2.405 -1.111 1.666", "H 3.120 0.433 2.201", "H 2.580 0.969 -2.061", "H 3.867 1.112 -0.833", "H 3.203 -0.492 -1.244", "H 2.175 3.133 0.786", "H 0.877 3.033 -0.434", "H 0.514 2.718 1.285", "H -2.672 -1.150 3.131", "H -0.814 1.191 3.216", "H -3.140 1.787 3.360", "H -2.065 1.719 1.200", "H -3.247 -0.773 1.613", "H -1.282 -1.441 1.497", "H -3.149 -1.006 -0.657", "H -4.298 0.036 -0.571", "H 1.325 -1.872 -2.662", "H 2.205 -0.915 -3.509", "H -0.146 -0.923 -3.933", "H -1.347 -0.846 -2.981"]}, "run_times": ["search by a learned potential (OrbMol-v2) plus a model of solvation (35 atoms): 785 s on 32 vCPUs (AMD EPYC).", "convergence of saddles, with the descents to their ends, by B3LYP-D4 in C-PCM water, in PySCF, 5 runs (35 atoms): 1,229 to 3,668 s each on 16 vCPUs (AMD EPYC, Intel Xeon).", "relaxation of the lowest candidates by B3LYP-D4 in C-PCM water, in PySCF, 2 runs (35 atoms): 565 to 1,130 s each on 16 vCPUs (AMD EPYC, Intel Xeon).", "vibrations by B3LYP-D4 in C-PCM water, in PySCF, 3 runs (35 atoms): 1,580 to 1,980 s each on 32 vCPUs (AMD EPYC, Intel Xeon).", "def2-TZVPD single points in PySCF, in four functionals in SMD water, and in ωB97M-V also in C-PCM and a vacuum, 5 runs (35 atoms): 823 to 1,547 s each on 8 vCPUs (AMD EPYC, Intel Xeon).", "search by a learned potential (OrbMol-v2) plus a model of solvation, 3 runs (16 to 20 atoms): 38 to 438 s each on 16 vCPUs (AMD EPYC).", "relaxation of the lowest candidates by B3LYP-D4 in C-PCM water, in PySCF, 4 runs (7 to 19 atoms): 19 to 205 s each on 4 vCPUs (AMD EPYC).", "vibrations by B3LYP-D4 in C-PCM water, in PySCF, 3 runs (16 to 20 atoms): 207 to 511 s each on 16 vCPUs (AMD EPYC).", "search by a learned potential (OrbMol-v2) plus a model of solvation, 2 runs (7 to 8 atoms): 22 to 161 s each on 4 vCPUs (AMD EPYC).", "vibrations by B3LYP-D4 in C-PCM water, in PySCF, 2 runs (7 to 8 atoms): 32 to 79 s each on 4 vCPUs (AMD EPYC).", "relaxation of the lowest candidates by B3LYP-D4 in C-PCM water, in PySCF (20 atoms): 252 s on 8 vCPUs (Intel Xeon).", "def2-TZVPD single points in PySCF, in four functionals in SMD water, and in ωB97M-V also in C-PCM and a vacuum, 5 runs (7 to 20 atoms): 45 to 411 s each on 4 vCPUs (AMD EPYC)."]}